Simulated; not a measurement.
{"material": "amorphous Hf₀.₈Si₀.₂O₂ on Ge", "family": "amorphous insulators on silicon, germanium and other cubic channels", "design": {"channel": "Ge", "host": "Hf", "guest": "Si", "share": 0.2, "nitrogen": 0}, "what": "band alignment of amorphous Hf₀.₈Si₀.₂O₂ and Ge(001), as the mean of 10 stacks", "method": "A stack is periodic, with two abrupt interfaces on Ge(001), and has no native oxide, interlayer, hydrogen or fixed charge. The insulator has just enough extra anions to take the electrons of the faces' cut bonds. The insulator was melted and quenched between the faces by the learned potential PET-MAD, with every mass set to 25 u, under restraints that keep the channel whole, its back bonds free of anions, the anions apart and the film unpolarised. Then r²SCAN relaxed it for up to about eight steps at one k-point, with the channel's inner planes held, and lined up the two sides by the potentials at their atoms. The insulator's edges are medians over 6 cells of the glass alone, which PET-MAD quenched and r²SCAN relaxed. They are from PBE0 with 1/ε∞ of exact exchange, in one snapshot of PET-MAD's zero-point and 300 K vibrations. The channel's edges are HSE06's at r²SCAN's lattice, with the valence edge raised as spin–orbit coupling raises r²SCAN's. The code is our DFT code, but for the channel's lattice and spin–orbit shift and the glass's ε∞, which are VASP's. The optical permittivity is from r²SCAN in VASP.", "check_against_measurements": {"summary": "This method failed its check, against internal photoemission from one group on 12 channels and photoemission from seven groups on silicon. Between channels, a change in the insulator's conduction edge over the channel's valence edge was 0.68 eV off (root mean square), where 0.5 was allowed and predicting no change gives 0.70. A change of insulator was 0.69 eV off for electrons, against 0.64, and 0.87 for holes, against 0.92. Without silica, both were about twice as far off as predicting no change. Against internal photoemission, the conduction edges of insulators other than silica lay 0.5 eV too low on silicon, on average, and 0.5 eV too high on germanium. Barriers for holes were 0.7 eV too high on average, and Al₂O₃'s and HfO₂'s on silicon 0.9 to 2.3 eV too high. Nine of the alloy channels weren't compared, SiGe among them. The channel's gap, which the barrier for electrons subtracts, is unchecked, as are the density, the permittivity and the bonds.", "properties": {}}, "caveats": ["The potential feels no long-range field, and it sets where the ions near the interface end up, and so the interface's dipole. Melting eight pairs again in r²SCAN moved their mean barriers by up to 0.7 eV, and the standard errors leave that out.", "A stack has a gap if r²SCAN gives it over 0.3 eV at its one k-point. The others are averaged in, and the mean is unsound if they are the majority.", "By our own rule, a cell is partly crystallised if its cations' strongest Bragg peak is over half a perfect crystal's. Glassy ones have 0.15 to 0.4 of it, and some lie between.", "The hybrid's gaps of these glasses can miss those of real films by about 2 eV either way. Silica's is 9.9 eV against a measured 8.9 (Afanas'ev and Stesmans, 2000)."], "against_photoemission": "This very pair wasn't compared. In the check's HfO₂ on Ge, the insulator's conduction edge over the channel's valence edge is 0.52 eV above one group's measured value, and the barrier for holes is within 0.1 eV of what follows from that group's gap of the insulator. This design may miss by another amount.", "percent_of_stacks_with_a_gap": 90.0, "channel_gap_ev": 0.618, "values": {"electron_barrier_ev": 2.839, "hole_barrier_ev": 3.141, "insulator_gap_ev": 6.598, "density_g_cm3": 7.285, "optical_permittivity": 3.51}, "standard_errors_of_sampling": {"electron_barrier_ev": 0.138, "hole_barrier_ev": 0.136, "insulator_gap_ev": 0.103, "density_g_cm3": 0.145, "optical_permittivity": 0.075}, "standard_deviation_between_stacks_ev": 0.369, "with_the_glass_edges_from": {"r2scan": {"electron_barrier_ev": 2.065, "hole_barrier_ev": 1.985}, "hse06": {"electron_barrier_ev": 2.464, "hole_barrier_ev": 2.703}, "dielectric_dependent_pbe0_at_rest": {"electron_barrier_ev": 2.933, "hole_barrier_ev": 3.366}}, "partly_crystallised_but_counted_with_the_rest": {"stacks": "0 of 10", "cells_of_the_glass": "0 of 6"}, "definitions": "The barrier for holes is the channel's valence edge less the insulator's, and that for electrons is the insulator's conduction edge less the channel's. By our own rule, the glass's valence edge passes over one filled level for every 20 anions, which in oxides usually puts it 0.2 to 0.7 eV under the highest, and with nitrogen can put it further. Its conduction edge passes over up to as many empty levels that are spread over fewer than ten atoms.", "run_times": ["r²SCAN and HSE06 on the channel's crystal in our DFT code (8 atoms): 44 s on 16 vCPUs (Intel Xeon).", "melt, quench and vibrations of the glass with PET-MAD, 6 runs (105 atoms): 2,193 to 2,435 s each on 4 vCPUs (AMD EPYC).", "r²SCAN relaxation of the glass in our DFT code, 6 runs (105 atoms): 224 to 977 s each on 16 vCPUs (AMD EPYC, Intel Xeon).", "levels of the glass in our DFT code, once with HSE06 and twice with dielectric-dependent PBE0, 6 runs (105 atoms): 405 to 776 s each on 16 vCPUs (AMD EPYC, Intel Xeon).", "melt and quench of the insulator on the channel with PET-MAD, 10 runs (224 atoms): 587 to 1,553 s each on 16 vCPUs (AMD EPYC, Intel Xeon).", "r²SCAN relaxation of the stack in our DFT code, 10 runs (224 atoms): 301 to 826 s each on 16 vCPUs (AMD EPYC, Intel Xeon)."]}